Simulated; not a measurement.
{"formula": "TiBi4", "space_group": "P4/mcc", "property": "electric field gradients and quadrupole couplings", "method": {"name": "r²SCAN+rVV10", "program": "dft", "known_error": "In our tests on 74 crystals, 83 quadrupole couplings of various elements lay typically 10% from the measured ones, and within 25% four times in five, though small ones can be far off."}, "notes": ["The gradients are for atoms at rest. Vzz is the tensor's principal value of largest size. A coupling is the size of eQVzz/h, for the isotope's tabulated quadrupole moment Q (Stone, IAEA, INDC(NDS)-0833, 2021, and for Bi arXiv:2503.19488). The gradients are calculated with harder PAW data than usual, which can change the gradients at elements other than Bi by about a tenth.", "Spin–orbit coupling is left out, which can move the gradients at and beside Bi. In our tests it moved some heavy elements' by next to nothing, and Bi's in Bi₂Se₃ by over half."], "caution": "Some of these results are doubtful; see the notes after them.", "values": {"sites": {"Ti": {"Vzz_1e21_V_per_m2": -4.74, "asymmetry": 0.0, "isotope": "49Ti", "quadrupole_coupling_size_MHz": 28.3, "highest_NQR_line_MHz": 6.06}, "Bi": {"Vzz_1e21_V_per_m2": -72.0, "asymmetry": 0.45, "Vzz_axis": "at right angles to c", "isotope": "209Bi", "quadrupole_coupling_size_MHz": 735, "highest_NQR_line_MHz": 120}}}, "structure": {"cell": {"a": 7.169, "c": 5.682}, "sites": [["Ti", "2a", 0, 0, 0.25], ["Bi", "8m", 0.1533, 0.3296, 0]], "relaxed_in": "r²SCAN+rVV10", "starting_structure": "a calculated one, made by putting other elements into a structure from the Materials Project or the Crystallography Open Database and relaxing it with the learned potential PET-OMat"}, "ground_state": {"method": "r²SCAN+rVV10", "program": "dft", "energy_above_hull_meV_per_atom": 70, "magnetic_order": "none"}, "notes_on_the_results": {"notes": ["By Löwdin's projections, Bi's p orbital along the axis of Vzz holds 1.26 electrons, and the two across it 0.96 each on average. These counts move charge from anions to cations, so they compare only between sites with like neighbours, and to about 0.03 electron. In our tests such counts followed large changes of a gradient, but not always those of about 10%.", "At Ti, a coarser mesh of k-points may change the gradient by up to a quarter, or by 0.04 × 10²¹ V/m² where it is small."]}, "run_times": {"this_property": ["r²SCAN+rVV10 single point with electric field gradients, 2 runs (10 atoms, 800 eV cutoff): 36 s (686 k-points) and 50 s (1,280 k-points) on 16 vCPUs (AMD EPYC).", "r²SCAN+rVV10 single point (10 atoms, 300 k-points): 36 s on 4 vCPUs (AMD EPYC).", "Together these used 25 vCPU-minutes."]}}